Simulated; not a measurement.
{"formula": "TmPtGe", "space_group": "Pnma", "property": "Bader charges", "method": {"name": "r²SCAN, with Bader's analysis of the density", "program": "our DFT code", "known_error": "In our tests on ten compounds of lanthanides with 4f in the core, our DFT code's charge on the lanthanide was 0.03 to 0.08 e higher than VASP's, and no other element's differed by more."}, "notes": ["A Bader charge is not an oxidation state: in a salt it's usually smaller, and in an alloy it also counts how the atoms share the space.", "Our own script averages the atoms' charges, and gives any maximum of the density on a bond between two like atoms of a non-metal or metalloid to those atoms.", "Electrons between the atoms, as in an electride, count as an atom's unless the density has a maximum there.", "The values leave out spin–orbit coupling.", "The remaining notes are on the crystal's structure and ground state.", "Tm is calculated as trivalent, with its 4f electrons held in the core, so their moment and levels are left out. Its PAW file is pslibrary's, regenerated with an added f projector that was set by agreement with VASP.", "The ground state's values with spin–orbit coupling are our DFT code's without it, plus the changes that VASP finds in r²SCAN, since our DFT code can't add it with our PAW files that hold 4f electrons in the core."], "values": {"mean_charges_e": {"Tm": 1.72, "Pt": -1.54, "Ge": -0.18}, "mean_basin_volumes_Å3": {"Tm": 14.6, "Pt": 24.3, "Ge": 17.2}}, "structure": {"cell": {"a": 6.911, "b": 4.312, "c": 7.53}, "sites": [["Tm", "4c", 0.0033, 0.25, 0.2042], ["Pt", "4c", 0.2941, 0.25, 0.9163], ["Ge", "4c", 0.1903, 0.25, 0.5899]], "relaxed_in": "r²SCAN", "starting_structure": "a calculated one from the Materials Project"}, "ground_state": {"method": "r²SCAN", "program": "our DFT code", "energy_above_hull_meV_per_atom": 0, "magnetic_order_without_4f_moments": "none"}, "run_times": {"this_property": ["Our DFT code, r²SCAN single point with Bader charges (12 atoms, 400 k-points): 20 s on 16 vCPUs (AMD EPYC)."]}}